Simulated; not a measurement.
{"formula": "Zn2In3Ga9", "space_group": "Immm", "property": "Bader charges", "method": {"name": "r²SCAN, with Bader's analysis of the density", "program": "our DFT code", "known_error": "In our tests on over 100 crystals, our DFT code's and VASP's mean charges of an element differed by 0.01 e in the median, and by about 0.3 e at most, in perchlorates, where our DFT code's match a calculation with all the electrons."}, "notes": ["Sites are numbered by element in the order of the structure's list, and are given only where an element's atoms differ by 0.05 e or more.", "A Bader charge is not an oxidation state: in a salt it's usually smaller, and in an alloy it also counts how the atoms share the space.", "Our own script averages the atoms' charges, and gives any maximum of the density on a bond between two like atoms of a non-metal or metalloid to those atoms.", "Electrons between the atoms, as in an electride, count as an atom's unless the density has a maximum there."], "values": {"mean_charges_e": {"Zn": 0.03, "In": 0.31, "Ga": -0.11}, "charges_of_unlike_sites_e": {"Ga1": -0.15, "Ga2": -0.14, "Ga3": -0.07}, "mean_basin_volumes_Å3": {"Zn": 16.1, "In": 23.0, "Ga": 19.0}}, "structure": {"cell": {"a": 4.193, "b": 10.497, "c": 12.352}, "sites": [["Zn", "4g", 0, 0.2944, 0], ["In", "2b", 0, 0.5, 0.5], ["In", "4j", 0.5, 0, 0.3189], ["Ga", "2c", 0.5, 0.5, 0], ["Ga", "8l", 0, 0.123, 0.1608], ["Ga", "8l", 0, 0.2162, 0.36]], "relaxed_in": "r²SCAN", "starting_structure": "a calculated one from the Alexandria database"}, "ground_state": {"method": "r²SCAN", "program": "our DFT code", "energy_above_hull_meV_per_atom": 75, "magnetic_order": "none"}, "run_times": {"this_property": ["Our DFT code, r²SCAN single point with Bader charges (14 atoms, 324 k-points): 24 s on 16 vCPUs (Intel Xeon)."]}}